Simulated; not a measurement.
{"material": "amorphous SiO₂/largely crystalline HfO₂ with an oxide layer of 75% Ti and 25% Mg", "family": "dipole layers between amorphous silica and largely crystalline hafnia", "design": {"dopant": "Mg", "codopant": "Ti", "share": 75}, "added_cations_1e14_per_cm2": {"Mg": 1.81, "Ti": 5.44}, "method": "Learned potentials made this structure. NEP89 quenched the two films, and PET-MAD relaxed them, and then, with every mass set to 25 u, melted the middle of the stack at 5000 K, held it at 3200 K for 4.5 ps, cooled it to 1400 K in 9 ps and then to 100 K, and relaxed it. r²SCAN at 500 eV (PAW, Γ point, dipole correction) then relaxed it for up to 12 steps, towards 0.12 eV/Å. Atoms tagged 0 stayed where the potentials put them, and those tagged 2 moved as one body. The undoped stacks' and crystalline oxides' values were calculated beforehand in the DFT code, with the same PAW files. A threshold shift is the vacuum step of a blank, which is the same stack with a layer of HfO₂, less this stack's.", "check_against_measurements": "This method missed its check: for six elements, differences between mean shifts were 0.32 V off, where 0.25 was allowed and predicting no change gives 0.44. That supports a large change's direction, and not its size. The other quantities are unchecked. Measured with Ti alone, in other stacks: about +0.25 V for 1 nm of its oxide (Maeng et al., Applied Physics Letters 96, 082905, 2010).", "limits": "There is no silicon channel, gate metal or fixed charge, and the layer was put at the interface by hand. The potentials have no explicit long-range electrostatics. PET-MAD's energies favour large dipoles more than r²SCAN's do, so it probably exaggerates differences between layers. The slab's free faces can set its gap. The melt's height is fixed by an assumed volume for each oxide, which the added thickness mostly repeats.", "note": "This is one small glass. Its step scatters from glass to glass by 0.6 to 1.2 V, depending on the layer, so only the mean of many is a prediction. A state's shares are as the DFT code divides it among the atoms, and another division would give other shares.", "zero_of_the_shifts": "The blank only adds HfO₂ to HfO₂, which should shift nothing, yet its vacuum step lies 0.26 ± 0.05 V from that of the stack with no layer, for an unknown cause. So the zero of these shifts is unsure by about that much, and those from the blank were mostly more negative than the measured ones. This layer's mean shift is negative from the blank and positive from the stack with no layer, so the calculation doesn't show which way it moves a threshold.", "threshold_shift_of_all_cells_V": {"mean": -0.209, "standard_error": 0.064, "cells": 125, "mean_from_the_stack_with_no_layer": 0.057}, "r2SCAN": {"vacuum_step_hafnia_less_silica_eV": -1.464, "slab_gap_eV": 3.277, "highest_filled_state_shares": {"O": 0.95, "Si": 0.0, "Hf": 0.05, "Ti": 0.0, "Mg": 0.0}, "lowest_empty_state_shares": {"O": 0.19, "Si": 0.01, "Hf": 0.01, "Ti": 0.79, "Mg": 0.0}, "threshold_shift_V": 0.113, "largest_force_left_eV_per_angstrom": 0.109, "dopants": {"Mg": {"effective_coordination_number": 4.77, "oxygen_bond_angstrom": 2.036, "share_of_its_oxygens_on_Si": 0.2, "share_of_its_oxygens_on_Hf": 0.8}, "Ti": {"effective_coordination_number": 4.22, "oxygen_bond_angstrom": 1.856, "share_of_its_oxygens_on_Si": 0.26, "share_of_its_oxygens_on_Hf": 0.53}}, "Si_O_Si_bridges": 44, "oxygens_on_one_Si": 8, "O_O_bonds": 0}, "structure_from_the_learned_potentials": {"cell_angstrom": [10.5, 10.5, 28.0], "elements": "O O O O Si O O Si O Si O Si O O O O O Si Si O O Si Si Si O Si O O O Si O O O Si Si O O O Si O Si O O Si O Si O O Si O O O O O Si O O O O O O Si O Si Si O O O Si O O Si O O Hf O O O O O Hf O Hf Hf O O O Hf Hf O Hf Hf O O Hf Hf O O O O O O O O O Hf O O Hf Hf O O O O O O O Hf O O O Hf Hf Hf O Hf Hf O O O Hf O O O Hf O O O Hf O Hf O Hf O O Ti O Ti Mg Ti O O O Mg O Ti O Ti O O O O O O Ti O", "tags": "1110101011001110101010100111111101010000011100000000000110011100111100011122121222121121222221111111221212212122121121211121112222122112211121221111111111111111111111", "positions_angstrom": [[1.816, 2.305, 12.351], [7.637, 8.25, 9.482], [7.316, 2.655, 12.133], [5.884, 2.443, 5.327], [8.483, 2.752, 11.053], [0.564, 1.267, 5.242], [5.786, 2.783, 14.153], [8.22, 1.629, 8.127], [8.99, 6.149, 9.152], [3.296, 3.682, 10.21], [4.979, 0.571, 7.092], [3.121, 4.092, 7.51], [5.524, 0.481, 9.893], [0.736, 8.808, 10.018], [1.924, 8.492, 12.643], [8.508, 2.124, 5.087], [9.836, 8.422, 12.306], [9.2, 8.319, 5.704], [1.647, 8.016, 8.884], [8.0, 7.351, 5.098], [8.45, 4.285, 10.684], [5.835, 0.018, 8.345], [6.65, 7.69, 10.65], [1.862, 1.843, 8.604], [3.276, 1.653, 5.458], [4.541, 7.825, 8.81], [8.32, 1.904, 9.698], [3.515, 4.738, 8.948], [10.019, 6.75, 14.916], [1.389, 5.688, 10.812], [10.362, 5.9, 11.393], [1.445, 6.472, 9.364], [7.012, 6.582, 7.375], [8.889, 5.8, 10.724], [3.934, 6.487, 5.997], [3.153, 8.45, 9.351], [9.583, 1.3, 7.324], [5.411, 6.386, 5.302], [4.66, 1.943, 6.277], [0.157, 7.94, 5.055], [6.974, 6.236, 5.774], [0.752, 0.092, 11.947], [0.735, 1.56, 9.744], [6.766, 1.758, 13.332], [1.915, 0.639, 7.512], [9.534, 1.0, 5.72], [1.792, 3.168, 7.642], [2.84, 7.321, 5.137], [8.152, 7.243, 8.335], [7.395, 0.229, 7.939], [2.162, 9.77, 5.252], [4.149, 7.168, 7.438], [7.429, 4.682, 5.456], [3.195, 5.057, 6.222], [1.643, 8.293, 5.634], [5.905, 0.618, 12.624], [4.344, 3.742, 11.359], [9.048, 9.944, 5.453], [7.467, 2.858, 7.369], [7.649, 6.647, 11.461], [3.145, 2.164, 9.565], [5.235, 10.348, 11.384], [4.41, 3.12, 7.366], [1.981, 0.748, 5.867], [0.707, 1.601, 11.373], [9.823, 2.295, 11.802], [5.533, 8.967, 8.317], [3.689, 10.299, 11.81], [7.337, 3.072, 5.761], [9.196, 7.953, 7.307], [1.437, 8.235, 7.231], [0.699, 9.006, 11.647], [3.646, 5.355, 17.529], [0.194, 8.867, 19.228], [2.094, 0.509, 22.517], [0.342, 6.908, 22.941], [5.018, 6.131, 13.425], [2.098, 9.756, 20.933], [7.166, 0.615, 18.882], [5.595, 9.763, 20.93], [9.094, 0.51, 22.515], [5.595, 7.236, 21.13], [8.87, 9.873, 18.728], [5.594, 0.513, 22.514], [5.696, 6.322, 18.69], [6.022, 8.893, 11.497], [5.594, 1.986, 21.124], [9.658, 4.829, 15.502], [7.346, 8.35, 21.413], [7.345, 4.467, 22.886], [5.594, 5.762, 22.518], [0.346, 3.095, 21.415], [3.846, 4.466, 22.89], [7.372, 3.511, 19.172], [2.265, 4.835, 16.126], [7.24, 7.257, 17.736], [2.728, 2.801, 16.802], [5.641, 8.842, 17.348], [7.785, 5.35, 14.582], [3.421, 3.773, 14.624], [0.345, 4.465, 22.886], [9.095, 7.231, 21.12], [5.66, 3.306, 17.091], [7.348, 6.91, 22.94], [7.371, 8.541, 19.338], [7.346, 3.1, 21.412], [2.095, 7.228, 21.127], [0.437, 3.026, 19.218], [3.844, 8.348, 21.417], [5.437, 10.122, 18.865], [7.345, 9.717, 22.888], [0.343, 9.715, 22.884], [8.66, 5.988, 18.044], [2.095, 1.978, 21.126], [3.318, 1.195, 14.425], [2.424, 8.135, 17.278], [3.843, 6.908, 22.945], [5.365, 4.356, 18.745], [9.096, 1.981, 21.126], [8.777, 3.502, 16.834], [3.823, 3.18, 19.327], [7.656, 10.172, 15.702], [3.844, 3.099, 21.415], [2.21, 2.154, 18.58], [2.468, 6.134, 11.952], [2.071, 9.4, 18.708], [2.094, 5.759, 22.519], [5.594, 4.514, 20.932], [3.844, 1.658, 22.941], [3.846, 9.717, 22.89], [4.623, 2.226, 15.723], [7.344, 1.66, 22.939], [9.092, 9.759, 20.93], [0.584, 1.67, 14.946], [4.194, 7.312, 17.486], [9.096, 4.508, 20.929], [0.345, 1.656, 22.944], [2.678, 6.429, 14.956], [9.313, 4.236, 18.612], [3.94, 8.463, 19.288], [9.094, 5.761, 22.513], [6.018, 0.82, 16.308], [0.346, 8.345, 21.412], [2.097, 4.507, 20.934], [7.834, 1.066, 14.294], [3.234, 7.036, 13.39], [5.371, 6.961, 9.923], [2.976, 9.94, 13.539], [4.752, 4.171, 13.108], [6.516, 6.579, 14.461], [3.591, 0.521, 18.701], [8.442, 8.728, 17.088], [8.93, 0.633, 17.014], [7.363, 2.159, 17.482], [1.715, 4.128, 10.563], [0.456, 0.174, 15.856], [0.47, 4.959, 17.087], [9.336, 8.116, 14.04], [0.821, 4.147, 14.62], [1.721, 9.798, 15.057], [9.608, 9.67, 14.916], [4.073, 8.654, 14.014], [1.182, 0.483, 17.722], [7.469, 8.268, 14.427], [1.94, 2.578, 14.105], [5.889, 6.681, 16.146]]}, "structure_after_r2SCAN": {"cell_angstrom": [10.5, 10.5, 28.0], "elements": "O O O O Si O O Si O Si O Si O O O O O Si Si O O Si Si Si O Si O O O Si O O O Si Si O O O Si O Si O O Si O Si O O Si O O O O O Si O O O O O O Si O Si Si O O O Si O O Si O O Hf O O O O O Hf O Hf Hf O O O Hf Hf O Hf Hf O O Hf Hf O O O O O O O O O Hf O O Hf Hf O O O O O O O Hf O O O Hf Hf Hf O Hf Hf O O O Hf O O O Hf O O O Hf O Hf O Hf O O Ti O Ti Mg Ti O O O Mg O Ti O Ti O O O O O O Ti O", "tags": "1110101011001110101010100111111101010000011100000000000110011100111100011122121222121121222221111111221212212122121121211121112222122112211121221111111111111111111111", "positions_angstrom": [[1.731, 2.358, 12.233], [7.605, 8.264, 9.464], [7.136, 2.574, 11.957], [5.884, 2.443, 5.327], [8.362, 2.823, 10.995], [0.564, 1.267, 5.242], [5.554, 2.878, 13.969], [8.22, 1.629, 8.127], [8.976, 6.179, 9.195], [3.232, 3.722, 10.176], [4.979, 0.571, 7.092], [3.121, 4.092, 7.51], [5.523, 0.531, 9.88], [0.696, 8.98, 9.87], [1.829, 8.587, 12.452], [8.508, 2.124, 5.087], [9.741, 8.444, 12.064], [9.2, 8.319, 5.704], [1.609, 8.051, 8.873], [8.0, 7.351, 5.098], [8.173, 4.357, 10.661], [5.835, 0.018, 8.345], [6.584, 7.728, 10.608], [1.862, 1.843, 8.604], [3.276, 1.653, 5.458], [4.509, 7.814, 8.814], [8.341, 1.926, 9.676], [3.47, 4.779, 8.925], [9.905, 6.938, 14.74], [1.261, 5.7, 10.851], [10.23, 5.794, 11.447], [1.323, 6.552, 9.455], [7.012, 6.582, 7.375], [8.773, 5.816, 10.752], [3.934, 6.487, 5.997], [3.122, 8.408, 9.376], [9.583, 1.3, 7.324], [5.411, 6.386, 5.302], [4.66, 1.943, 6.277], [0.157, 7.94, 5.055], [6.974, 6.236, 5.774], [0.547, 0.186, 11.873], [0.673, 1.626, 9.687], [6.565, 1.836, 13.229], [1.915, 0.639, 7.512], [9.534, 1.0, 5.72], [1.792, 3.168, 7.642], [2.84, 7.321, 5.137], [8.152, 7.243, 8.335], [7.395, 0.229, 7.939], [2.162, 9.77, 5.252], [4.149, 7.168, 7.438], [7.429, 4.682, 5.456], [3.195, 5.057, 6.222], [1.643, 8.293, 5.634], [5.768, 0.571, 12.658], [4.306, 3.787, 11.288], [9.048, 9.944, 5.453], [7.467, 2.858, 7.369], [7.57, 6.729, 11.494], [3.118, 2.185, 9.573], [5.133, 10.387, 11.337], [4.41, 3.12, 7.366], [1.981, 0.748, 5.867], [0.571, 1.696, 11.3], [9.742, 2.492, 11.742], [5.488, 8.979, 8.354], [3.564, 10.404, 11.68], [7.337, 3.072, 5.761], [9.196, 7.953, 7.307], [1.437, 8.235, 7.231], [0.594, 9.117, 11.492], [3.413, 5.474, 17.37], [-0.024, 8.924, 18.864], [1.854, 0.609, 22.131], [0.101, 7.007, 22.555], [4.864, 6.294, 13.12], [1.857, 9.855, 20.547], [6.947, 0.666, 18.548], [5.355, 9.863, 20.543], [8.853, 0.61, 22.129], [5.354, 7.336, 20.744], [8.656, 9.936, 18.381], [5.354, 0.612, 22.127], [5.508, 6.44, 18.274], [5.889, 8.914, 11.428], [5.354, 2.086, 20.737], [9.436, 5.027, 15.332], [7.105, 8.449, 21.027], [7.105, 4.567, 22.5], [5.354, 5.862, 22.132], [0.106, 3.195, 21.029], [3.605, 4.566, 22.504], [7.16, 3.622, 18.822], [2.052, 4.942, 15.96], [7.014, 7.328, 17.323], [2.458, 2.932, 16.529], [5.459, 8.898, 16.896], [7.679, 5.441, 14.226], [3.219, 3.911, 14.441], [0.104, 4.565, 22.5], [8.855, 7.331, 20.734], [5.476, 3.46, 16.775], [7.107, 7.009, 22.554], [7.151, 8.591, 18.95], [7.105, 3.199, 21.026], [1.854, 7.328, 20.741], [0.17, 3.084, 18.871], [3.603, 8.447, 21.031], [5.213, 10.182, 18.438], [7.104, 9.817, 22.502], [0.103, 9.815, 22.498], [8.435, 5.988, 17.323], [1.854, 2.078, 20.739], [3.088, 1.296, 14.297], [2.179, 8.246, 16.895], [3.602, 7.008, 22.559], [5.114, 4.499, 18.409], [8.855, 2.081, 20.739], [8.651, 3.516, 16.533], [3.59, 3.251, 18.959], [7.378, 10.221, 15.429], [3.604, 3.198, 21.029], [1.959, 2.212, 18.293], [2.287, 6.124, 12.048], [1.857, 9.471, 18.335], [1.854, 5.858, 22.132], [5.354, 4.614, 20.545], [3.603, 1.758, 22.555], [3.605, 9.816, 22.504], [4.394, 2.321, 15.534], [7.103, 1.76, 22.552], [8.852, 9.859, 20.544], [0.328, 1.849, 14.747], [3.951, 7.393, 16.945], [8.855, 4.608, 20.543], [0.104, 1.756, 22.558], [2.826, 6.593, 14.988], [9.098, 4.339, 18.279], [3.735, 8.562, 18.872], [8.854, 5.861, 22.126], [5.74, 0.887, 16.111], [0.105, 8.444, 21.026], [1.856, 4.607, 20.548], [7.661, 1.288, 14.242], [3.142, 7.177, 13.304], [5.35, 6.93, 9.896], [2.79, 10.086, 13.39], [4.542, 4.323, 13.008], [6.418, 6.682, 14.077], [3.366, 0.604, 18.301], [8.246, 8.806, 16.727], [8.723, 0.695, 16.712], [7.176, 2.254, 17.167], [1.659, 4.177, 10.519], [0.15, 0.317, 15.58], [0.297, 5.086, 16.927], [9.175, 8.222, 13.796], [0.642, 4.343, 14.45], [1.422, 9.923, 14.765], [9.342, 9.831, 14.576], [3.903, 8.819, 13.934], [0.93, 0.576, 17.411], [7.286, 8.375, 14.137], [1.728, 2.731, 13.972], [5.723, 6.712, 15.724]]}, "run_times": ["melt and quench of 2 cells with the learned potential PET-MAD, 64 runs (166 atoms): 2,293 to 5,733 s each on 4 vCPUs (AMD EPYC, Intel Xeon).", "r²SCAN relaxation, 127 runs (166 atoms): 90 to 1,188 s each on 16 vCPUs (AMD EPYC, Intel Xeon).", "HSE06 single point, 4 runs (166 atoms): 429 to 590 s each on 16 vCPUs (AMD EPYC)."]}